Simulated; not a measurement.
{"formula": "V5Si3", "space_group": "P6_3/mcm", "property": "phonon-limited electrical resistivity", "method": {"name": "An attempt at harmonic phonons and their coupling to the electrons by linear response in r²SCAN, without spin–orbit coupling", "program": "dft", "known_error": "In our tests, several metals that have been made had an imaginary phonon in PBEsol, and of the 48 that didn't, three had one in r²SCAN."}, "notes": ["The run wasn't on the structure given, but on the one to which it relaxes again in r²SCAN without moments.", "The remaining notes are on the crystal's structure and ground state.", "A real form can lie above another if it is made at high pressure or temperature. DFT can also misrank two forms, as r²SCAN puts rutile above anatase, and hcp Co above bcc.", "r²SCAN can give a metal moments that are too large, or that the real one lacks, and can choose the wrong order."], "caution": "The crystal's structure or ground state is in some doubt; see the notes after the results.", "values": {"resistivity_300K_microohm_cm": null}, "structure": {"cell": {"a": 7.106, "c": 4.802}, "sites": [["V", "4d", "1/3", "2/3", 0], ["V", "6g", 0.2463, 0, 0.25], ["Si", "6g", 0.6047, 0, 0.25]], "relaxed_in": "r²SCAN", "starting_structure": "a calculated one from the Materials Project"}, "ground_state": {"method": "r²SCAN", "program": "dft", "energy_above_hull_meV_per_atom": 45, "magnetic_order": "ferrimagnetic", "kind_of_order_is_decided_in_this_method": false}, "notes_on_the_results": {"notes": ["No value is given. The ground state has moments, which a run in PBEsol didn't keep, and this calculation is of the crystal without them.", "In r²SCAN it has an imaginary harmonic phonon, of 11.2i meV at Γ. The crystal may distort, or be held by its atoms' own motion, or the functional may be wrong. In that phonon, V has 85% of the atoms' mean square displacement and Si 15%. That displacement is 99% in the plane of a and b. Of the mean square motion between V and its nearest neighbours (Si and V), 12% is along the bonds and the rest across them. The run stops at the first phonon past about 2.5i meV, so any that it hadn't reached may be more strongly imaginary.", "The remaining notes are on the crystal's structure and ground state.", "The crystal lies 45 meV per atom above another structure of this formula, a measured one (COD 1539602) in space group I4/mcm.", "The magnetic order is undecided, since the lowest states are too close to rank with confidence."]}, "run_times": {"this_property": ["r²SCAN single point, 2 runs (16 atoms): 8 s (80 k-points) and 19 s (539 k-points) on 4 vCPUs (AMD EPYC).", "r²SCAN relaxation (16 atoms, 216 k-points, 6 steps): 11 s on 16 vCPUs (AMD EPYC).", "r²SCAN DFPT electron–phonon coupling with its ground state, Boltzmann resistivity and Eliashberg equations, stopped early after an imaginary phonon (16 atoms, 96 k-points, 12-point q-mesh): 5.5 min on 60 vCPUs (Intel Xeon).", "Together these used 5.6 vCPU-hours."]}}